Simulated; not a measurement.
{"formula": "CuNiFe4O8", "space_group": "C2/m", "property": "dielectric response", "method": {"name": "r²SCAN+U (U = 2.4 eV on Ni and 2.5 eV on Fe) finite displacements for the vibrations and the Born charges, by forces and Berry phases, and HSE06 perturbation theory for the electronic permittivity, at 0 K, in its magnetic order", "program": "dft", "known_error": "In our tests of this method on magnetic insulators in which HSE06 gave a value, most of them with a U, the electronic permittivity was typically 5% from the measured one (12 crystals, whose mean errors reached 10%), and the static one typically 7% (15, many measured at room temperature, whose mean errors reached 21%)."}, "notes": ["Perturbation theory here doesn't take r²SCAN with spin, so the electronic permittivity is HSE06's, on the same structure.", "The indices and the reflectance, at normal incidence, hold well below the gap and above the vibrations, and the polarisability is by Clausius and Mossotti's relation. A single permittivity is a mean over directions, and the single index and the reflectance follow from the mean electronic permittivity. The principal indices are listed lowest first, and the birefringence is their spread.", "Tensors have x along a and y in the plane of a and b, and a Born tensor is that of the atom at its site's listed position, with a row for each direction of the field. An element's sites are numbered in the structure's order.", "The listed frequencies are harmonic, at Γ and transverse, with each degenerate set given once. Stability away from Γ wasn't calculated.", "The remaining notes are on the crystal's structure and ground state.", "r²SCAN binds monovalent Cu in oxides too weakly against divalent Cu and the metal, by about 0.1 eV for each Cu atom in our test against measurement. So it makes Cu₂O unstable against CuO and Cu, though the real one is stable.", "r²SCAN+U can choose the wrong magnetic order, or give one to a crystal that really has none."], "caution": "Some of these results are doubtful; see the notes after them.", "structure": {"cell": {"a": 10.383, "b": 5.872, "c": 5.84, "beta": 124.52}, "sites": [["Cu", "2a", 0, 0, 0], ["Ni", "2c", 0, 0, 0.5], ["Fe", "4e", 0.25, 0.25, 0], ["Fe", "4i", 0.3843, 0, 0.6388], ["O", "4i", 0.2452, 0, 0.7548], ["O", "4i", 0.2695, 0, 0.2504], ["O", "8j", 0.0119, 0.2356, 0.7718]], "relaxed_in": "r²SCAN+U (U = 2.4 eV on Ni and 2.5 eV on Fe)", "starting_structure": "a calculated one from the Materials Project"}, "values": {"static_permittivity": 14.1, "electronic_permittivity": 5.43, "ionic_permittivity": 8.63, "refractive_index": 2.33, "principal_refractive_indices": [2.277, 2.348, 2.363], "birefringence": 0.087, "reflectance_below_the_gap": 0.159, "electronic_polarisability_Å3_per_formula_unit": 20.9, "static_permittivity_tensor": [[13.5, 0, 0.8], [0, 15.8, 0], [0.8, 0, 12.8]], "electronic_permittivity_tensor": [[5.2, 0, -0.08], [0, 5.58, 0], [-0.08, 0, 5.49]], "born_charges_e": [{"site": "Cu", "mean": 1.96, "tensor": [[1.77, 0, -0.48], [0, 2.27, 0], [-0.29, 0, 1.84]]}, {"site": "Ni", "mean": 1.96, "tensor": [[1.73, 0, -0.03], [0, 1.87, 0], [-0.03, 0, 2.27]]}, {"site": "Fe1", "mean": 3.87, "tensor": [[3.71, -0.19, 0.36], [0.08, 4.29, -0.18], [0.16, -0.35, 3.61]]}, {"site": "Fe2", "mean": 3.36, "tensor": [[3.23, 0, -0.18], [0, 3.34, 0], [-0.05, 0, 3.52]]}, {"site": "O1", "mean": -2.32, "tensor": [[-2.9, 0, 0.58], [0, -2.12, 0], [0.41, 0, -1.93]]}, {"site": "O2", "mean": -2.54, "tensor": [[-1.57, 0, 0.17], [0, -2.47, 0], [0.35, 0, -3.59]]}, {"site": "O3", "mean": -2.16, "tensor": [[-2.1, 0.31, -0.34], [0.52, -2.56, 0.5], [-0.36, 0.41, -1.83]]}], "infrared_active_frequencies_cm-1": [131, 144, 154, 164, 168, 200, 208, 216, 274, 324, 330, 344, 349, 373, 385, 386, 407, 417, 470, 488, 537, 552, 560, 676], "permittivity_that_each_adds": [0.07, 0.14, 0.01, 0.07, 0.18, 0.0, 0.01, 0.01, 1.27, 1.13, 0.48, 0.32, 1.44, 0.64, 0.01, 0.18, 0.01, 0.46, 0.25, 0.03, 0.66, 0.56, 0.67, 0.02], "other_optical_frequencies_cm-1": [195, 203, 221, 278, 313, 320, 331, 333, 456, 481, 481, 556, 570, 596, 694], "highest_polar_longitudinal_frequency_cm-1": 721}, "ground_state": {"method": "r²SCAN+U", "program": "dft", "energy_above_hull_meV_per_atom": 20, "magnetic_order": "ferrimagnetic"}, "notes_on_the_results": {"notes": ["Of the 8.63 that the ions add to the mean permittivity, 1.44 comes from the vibration at 349 cm⁻¹ (kinetic energy 50% Fe and 42% O), 1.27 from that at 274 cm⁻¹ (70% O and 19% Fe) and 1.13 from that at 324 cm⁻¹ (35% O, 32% Fe, 16% Cu and 16% Ni). The lowest vibration that adds 0.1 or more is at 144 cm⁻¹ (68% Fe and 17% Ni), and adds 0.14. The polar vibrations' mean frequency, weighted by what each adds and taken over inverse squares, is 327 cm⁻¹.", "The lowest optical vibration's kinetic energy is 57% Cu, 20% Ni and 17% Fe, and the highest one's 100% O.", "Where the gap without exact exchange is narrow or closed, as it is here, HSE06's electronic permittivity can be far off.", "The structure's symmetry forbids piezoelectricity.", "For comparison, the crystal was relaxed again and calculated wholly in PBEsol, with a U of 7 eV on Cu, 3.5 eV on Fe and 6.2 eV on Ni. Its volume there is 0.5% smaller. Its gap on the k-mesh is then 1.17 eV. That gives a mean electronic permittivity of 7.31 and a static one of 16.8, with the lowest vibration at 125 cm⁻¹. That relaxation, and any run in PBEsol with phonons or Berry phases, count in this record's times, but not in its values.", "The remaining notes are on the crystal's structure and ground state.", "The crystal has moments on Cu, which has no U, and in our tests on such compounds the gap in r²SCAN+U was typically a third of HSE06's."]}, "run_times": {"this_property": ["r²SCAN+U finite-difference Γ-point phonons with their ground state (14 atoms, 144 k-points, spin-polarised): 5.5 min on 16 vCPUs (AMD EPYC).", "r²SCAN+U single point with Berry-phase polarisation, 26 runs (14 atoms, 7×7×7 k-mesh, spin-polarised): 21 to 62 s each on 16 vCPUs (AMD EPYC), summing to 19 min.", "HSE06 single point (14 atoms, 60 k-points, spin-polarised): 32 s on 16 vCPUs (AMD EPYC).", "HSE06 DFPT permittivity and Born charges with their ground state (14 atoms, 60 k-points, further k-points of its own for the field's response, spin-polarised): 4.8 min on 32 vCPUs (AMD EPYC).", "PBEsol+U single point, 4 runs (14 atoms, spin-polarised): from 9 s (48 k-points, light settings) to 13 s (4×4×4 k-mesh) on 4 vCPUs (AMD EPYC), summing to 44 s.", "PBEsol+U single point (14 atoms, 294 k-points, spin-polarised): 17 s on 16 vCPUs (AMD EPYC).", "PBEsol+U search for the lowest filling of the orbitals, 2 runs (14 atoms, 16 k-points, spin-polarised, light settings): 8 to 11 s each on 4 vCPUs (AMD EPYC).", "PBEsol+U relaxation (14 atoms, 4×4×4 k-mesh, spin-polarised, 6 steps): 12 s on 16 vCPUs (AMD EPYC).", "PBEsol+U single point with band energies, 2 runs (14 atoms, 294 k-points, spin-polarised): 15 s (bands at 21 k-points) and 30 s (bands at 135 k-points) on 16 vCPUs (AMD EPYC).", "PBEsol+U DFPT Γ-point phonons, permittivity and Born charges with their ground state (14 atoms, 144 k-points, further k-points of its own for the field's response, spin-polarised): 2.0 min on 16 vCPUs (AMD EPYC).", "Together these used 10 vCPU-hours."]}}